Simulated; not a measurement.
{"formula": "Fe3ZnSb12", "space_group": "R-3", "property": "electric field gradients and quadrupole couplings", "method": {"name": "r²SCAN", "program": "dft", "known_error": "In our tests on 74 crystals, none a known magnet or with a U, 83 quadrupole couplings lay typically 10% from the measured ones, but small ones can be far off, and in four salts with nearly degenerate d orbitals Fe's Mössbauer splittings were mostly 1.6 to 3 times too large."}, "notes": ["The gradients are for atoms at rest. Vzz is the tensor's principal value of largest size. A coupling is the size of eQVzz/h, for the isotope's tabulated quadrupole moment Q (Stone, IAEA, INDC(NDS)-0833, 2021). A site's number counts its element's sites in the structure's order.", "Spin–orbit coupling is left out, which can move the gradients at and beside Sb. In our tests it moved some heavy elements' by next to nothing, and Bi's in Bi₂Se₃ by over half.", "The gradients are those of the magnetic state, whose order, uneven filling of the orbitals or slight distortion can give a site a gradient or an asymmetry that the structure's symmetry forbids. Where it makes a site's atoms differ, the largest is given. An NQR line leaves out the hyperfine field of that order, which would split it.", "The remaining notes are on the crystal's structure and ground state.", "r²SCAN puts the magnetic metals Cr, Fe and Co too low in energy beside many of their compounds, so one that has been made can seem unstable, most of all where that element is among its competing phases.", "r²SCAN can give a metal moments that are too large, or that the real one lacks, and can choose the wrong order."], "caution": "Some of these results are doubtful; see the notes after them.", "structure": {"cell": {"a": 13.139, "c": 8.063}, "sites": [["Fe", "9d", 0.5, 0, 0.5], ["Zn", "3b", 0, 0, 0.5], ["Sb", "18f", 0.0084, 0.1829, 0.3236], ["Sb", "18f", 0.0596, 0.7837, 0.1166]], "relaxed_in": "r²SCAN", "starting_structure": "a calculated one, made by putting other elements into a structure from the Materials Project or the Crystallography Open Database and relaxing it with the learned potential PET-OMat"}, "values": {"sites": {"Fe": {"Vzz_1e21_V_per_m2": -4.62, "asymmetry": 0.66}, "Zn": {"Vzz_1e21_V_per_m2": 0.3, "asymmetry": 0.0, "isotope": "67Zn", "quadrupole_coupling_size_MHz": 0.882, "highest_NQR_line_MHz": 0.264}, "Sb1": {"Vzz_1e21_V_per_m2": -15.5, "asymmetry": 0.52, "Vzz_axis": "towards a neighbouring Fe", "isotope": "121Sb", "quadrupole_coupling_size_MHz": 204, "highest_NQR_line_MHz": 58.3}, "Sb2": {"Vzz_1e21_V_per_m2": -20.1, "asymmetry": 0.54, "Vzz_axis": "at 25° to its shortest bond (to Fe)", "isotope": "121Sb", "quadrupole_coupling_size_MHz": 264, "highest_NQR_line_MHz": 75.4}}}, "ground_state": {"method": "r²SCAN", "program": "dft", "energy_above_hull_meV_per_atom": 85, "magnetic_order": "antiferromagnetic"}, "notes_on_the_results": {"notes": ["By Löwdin's projections, Sb1's p orbital along the axis of Vzz holds 1.23 electrons, and the two across it 1.09 each on average; Sb2's p orbital along the axis of Vzz holds 1.23 electrons, and the two across it 1.04 each on average. These counts move charge from anions to cations, so they compare only between sites with like neighbours, and to about 0.03 electron. In our tests an imbalance of under 0.2 electron followed the gradient poorly.", "At Fe and Zn, a coarser mesh of k-points may change the gradient by up to a quarter, or by 0.04 × 10²¹ V/m² where it is small."]}, "run_times": {"this_property": ["r²SCAN single point with electric field gradients, 2 runs (32 atoms, spin-polarised): 3.9 min (81 k-points) and 5.8 min (128 k-points) on 16 vCPUs (AMD EPYC).", "r²SCAN single point (32 atoms, 108 k-points, spin-polarised): 5.4 min on 16 vCPUs (AMD EPYC).", "Together these used 4.0 vCPU-hours."]}}